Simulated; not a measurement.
{"formula": "PtIr2(NH3)10Cl10", "space_group": "C2/m", "property": "refractive index and optical absorption", "method": {"name": "r²SCAN+rVV10 by independent particles, moved to HSE06's gap, without excitons, local fields, phonons or spin–orbit coupling", "program": "dft", "known_error": "In our tests on three crystals of molecules or rare-gas atoms the refractive index was 6 to 9% too high, partly because their relaxed cells are denser than the measured ones."}, "notes": ["The onsets rest on HSE06's gap, which is too narrow in such crystals, and leave out excitons, which lower a real edge and so take back much of that error, or reverse it. In our two tests, that gap lay 0.3 and 0.4 eV above the measured edge of absorption.", "Coordinates of k are in the reciprocal axes of the conventional cell.", "The remaining notes are on the crystal's structure and ground state.", "With spin–orbit coupling a gap in r²SCAN+rVV10 is usually too narrow, so it needn't be nearer the real one than the gap without."], "caution": "Some of these results are doubtful; see the notes after them.", "values": {"refractive_index_at_long_wavelengths": 1.86, "electronic_permittivity": 3.46, "refractive_index_at_589_nm": 1.99, "refractive_index_at_589_nm_by_polarisation": {"along b": 1.88, "at 33° from a": 1.91, "at 24° from c": 2.17}, "birefringence_at_long_wavelengths": 0.073, "birefringence_at_589_nm": 0.287, "abbe_number": null, "onset_of_direct_absorption_at_1_per_μm_eV": 2.16, "onset_above_band_gap_eV": 0.28, "onset_of_direct_absorption_at_10_per_μm_eV": 2.48, "direct_absorption_at_589_nm_per_μm": 0.5, "efficiency_of_an_ideal_solar_cell_0.5_μm_thick_by_direct_absorption_percent": 14.1}, "structure": {"cell": {"a": 11.046, "b": 7.831, "c": 13.309, "beta": 99.86}, "sites": [["Pt", "2a", 0, 0, 0], ["Ir", "4i", 0.3296, 0, 0.6991], ["N", "4i", 0.5039, 0, 0.7867], ["N", "8j", 0.1138, 0.3114, 0.3942], ["N", "8j", 0.2329, 0.315, 0.2093], ["H", "4i", 0.4304, 0, 0.2596], ["H", "8j", 0.0196, 0.3967, 0.834], ["H", "8j", 0.0232, 0.2777, 0.378], ["H", "8j", 0.1293, 0.35, 0.4689], ["H", "8j", 0.1802, 0.2977, 0.1391], ["H", "8j", 0.1631, 0.201, 0.3927], ["H", "8j", 0.1817, 0.1515, 0.8038], ["H", "8j", 0.2582, 0.3015, 0.7556], ["Cl", "4g", 0, 0.2958, 0], ["Cl", "4i", 0.0084, 0, 0.1774], ["Cl", "4i", 0.1308, 0, 0.5987], ["Cl", "4i", 0.2146, 0, 0.0232], ["Cl", "4i", 0.3182, 0, 0.3773]], "relaxed_in": "r²SCAN+rVV10", "starting_structure": "a measured one from the Crystallography Open Database"}, "ground_state": {"method": "r²SCAN+rVV10", "program": "dft", "energy_above_hull_meV_per_atom": 24, "magnetic_order": "none"}, "notes_on_the_results": {"notes": ["Every transition is moved up by 1.14 eV, which makes the least direct gap 1.88 eV, as in HSE06. That is also its band gap.", "The transition across r²SCAN+rVV10's least direct gap, at the zone-boundary point k = (1, 0, 0), is forbidden or nearly so: its Kane energy 2|p|²/m is under 0.01 eV. The first transition at that point whose mean Kane energy is 1 eV or more lies 2.30 eV higher.", "Some polarisation reaches 1 per μm at 2.10 eV, but from 2.95 to 3.45 eV none does, and only at 3.76 eV do they all. The first polarisation lies at 28° from c and the last at 35° from c, 63° apart. In between, the strongest absorption falls back to 0.26 per μm, at 3.08 eV.", "Up to 9 eV, the mean ε₂, smoothed by 0.1 eV, has 5 peaks, of which the lowest in energy and the most prominent are 0.87 at 2.5 eV, 1.9 at 4.6 eV, 2.7 at 6.6 eV and 2.7 at 7.9 eV.", "Light of 589 nm lies above the direct gap, so the index there is the real part of a complex one, which we haven't tested and which can change fast with the wavelength. The mean index doesn't rise from 656 nm to 486, where it is 1.94 and 1.75, so it has no Abbe number.", "Sunlight (AM1.5G) offers 17.5 mA/cm² above the band gap of 1.88 eV, of which a film 500 nm thick on a mirror, with no reflection at its front, absorbs 9.8. With only the radiative loss of a perfect absorber with that gap, a film's efficiency would be 14.1%. That is as uncertain as the absorption near the edge.", "The shift exceeds the gap that it corrects, so the strength of the absorption near the edge is uncertain. If p, d or f levels of Pt and Ir form a band edge, spin–orbit coupling mixes them, which can brighten a weak or forbidden transition, though not one that parity forbids, and can shrink the spread between polarisations.", "Spin–orbit coupling, which is left out, narrows the least direct gap by 0.21 eV, and may move the onsets by as much. The absorption at 589 nm could then be much stronger.", "A weaker band lies below the main absorption, and the onset at 1 per μm may be either's.", "The remaining notes are on the crystal's structure and ground state.", "In our tests on crystals of molecules, so narrow a gap in r²SCAN+rVV10 was typically 25 to 40% narrower than HSE06's."]}, "run_times": {"this_property": ["HSE06 single point with band energies (53 atoms, 30 k-points, bands at 4 k-points): 33 s on 32 vCPUs (AMD EPYC).", "r²SCAN+rVV10 single point with independent-particle optics (53 atoms, 72 k-points, 36-point k-mesh for the optics, 250 bands, k·p interpolation between the k-points): 51 s on 16 vCPUs (Intel Xeon).", "r²SCAN+rVV10 single point with independent-particle optics (53 atoms, 72 k-points, 1 k-point for the optics, 79 empty bands): 47 s on 16 vCPUs (Intel Xeon).", "Together these used 44 vCPU-minutes."]}}